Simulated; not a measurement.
{"material": "amorphous Si₁O₀.₄₄N₁.₀₄ on 4H-SiC", "family": "amorphous insulators on GaN and silicon carbide", "design": {"channel": "4H-SiC", "host": "Si", "guest": "Si", "share": 0.4, "nitrogen": 0.7}, "what": "one periodic stack of amorphous Si₁O₀.₄₄N₁.₀₄ and 4H-SiC(0001), with two interfaces", "formula": "C120H24N58O25Si170", "method": "Quenched from the melt with the learned potential PET-MAD, and partly relaxed in r²SCAN with the channel's inner planes held. The barriers use this stack's line-up, HSE06 edges for the channel, and dielectric-dependent PBE0 edges for the vibrating glass. The channel is two mirrored halves, whose backs are capped with hydrogen and face each other across a gap.", "check_against_measurements": {"summary": "Barriers for holes were compared with 18 photoemission values from three groups, mostly of simple oxides on GaN. A change of insulator within one group's values was 0.63 eV off, against 1.03 eV for predicting no change, but among the metal oxides alone it was hardly better than predicting no change. Barriers for electrons failed the same check (1.6 eV off, no better than no change), and oxynitrides, the interface's own dipole and the other properties are unchecked.", "properties": {"barrier for holes": {"bar": "missed, with an error in a change of 0.63 eV, where 0.5 was allowed and predicting no change gives 1.03", "least_change_taken_as_resolved": "0.65 eV"}}, "failed": {"barrier for electrons": "an error in a change of 1.63 eV, against a bar of 0.50 and 1.60 for predicting no change"}}, "known_limit": "Against 12 measured cases on GaN and SiC, ten of this method's conduction edges were within about 0.8 eV, as often high as low. MgO's was about 3 eV too low, and that of an oxide of Al and Ti 1.5 eV too high. So a change in the barrier for electrons between insulators was no better than predicting none.", "caveats": ["By our own rule, a cell is partly crystallised if its cations' strongest Bragg peak is over half a perfect crystal's. Glassy ones have 0.15 to 0.4 of it, and some lie between.", "The hybrid's gaps of these glasses can miss those of real films by about 2 eV either way. Silica's is 9.9 eV against a measured 8.9 (Afanas'ev and Stesmans, 2000), and MgO's barriers on GaN are 2.3 eV for holes and 0.1 for electrons, against a measured 1.2 and 2.8 (Supardan and colleagues, 2019)."], "quench_ps": 13.8, "partly_crystallised": false, "strongest_bragg_peak_of_the_cations": 0.216, "barriers_ev": {"electrons": 0.965, "holes": 1.687}, "r2scan_gap_at_one_k_point_ev": 2.497, "largest_force_left_ev_angstrom": 0.028, "structure_from_learned_potential": {"lattice_angstrom": [[9.228, 5.328, 0.0], [-9.228, 5.328, 0.0], [0.0, 0.0, 46.562]], "sites_fractional": [["Si", 0.9984, 0.5031, 0.5874], ["Si", 0.165, 0.8416, 0.5884], ["Si", 0.9984, 0.0087, 0.5915], ["Si", 0.1673, 0.3438, 0.5892], ["Si", 0.3312, 0.673, 0.5875], ["Si", 0.3319, 0.1721, 0.5873], ["Si", 0.4995, 0.4966, 0.59], ["Si", 0.6582, 0.8287, 0.5879], ["Si", 0.4977, 0.0019, 0.5866], ["Si", 0.6653, 0.3337, 0.5861], ["Si", 0.8307, 0.672, 0.592], ["Si", 0.8261, 0.165, 0.5912], ["C", 0.1639, 0.6721, 0.5741], ["C", 0.3317, 0.0042, 0.5738], ["C", 0.1634, 0.1723, 0.5757], ["C", 0.3362, 0.5056, 0.5757], ["C", 0.4975, 0.8351, 0.5739], ["C", 0.4986, 0.3355, 0.5739], ["C", 0.6652, 0.6651, 0.5756], ["C", 0.8293, 0.0001, 0.5772], ["C", 0.6669, 0.167, 0.5742], ["C", 0.8326, 0.5066, 0.5761], ["C", 0.9958, 0.8384, 0.5773], ["C", 0.995, 0.3323, 0.5757], ["Si", 0.1663, 0.6679, 0.5342], ["Si", 0.333, 0.0006, 0.534], ["Si", 0.1656, 0.1676, 0.5349], ["Si", 0.3343, 0.5009, 0.5348], ["Si", 0.4994, 0.8332, 0.5339], ["Si", 0.4993, 0.3339, 0.534], ["Si", 0.6666, 0.6657, 0.5349], ["Si", 0.8333, 0.0005, 0.5354], ["Si", 0.6673, 0.1664, 0.5341], ["Si", 0.8335, 0.5023, 0.5348], ["Si", 0.9987, 0.8341, 0.5355], ["Si", 0.9986, 0.3322, 0.5349], ["C", 0.1667, 0.5, 0.5211], ["C", 0.3333, 0.8333, 0.5211], ["C", 0.1667, 1.0, 0.5211], ["C", 0.3333, 0.3333, 0.5211], ["C", 0.5, 0.6667, 0.5211], ["C", 0.5, 0.1667, 0.5211], ["C", 0.6667, 0.5, 0.5211], ["C", 0.8333, 0.8333, 0.5211], ["C", 0.6667, 1.0, 0.5211], ["C", 0.8333, 0.3333, 0.5211], ["C", 0.0, 0.6667, 0.5211], ["C", 0.0, 0.1667, 0.5211], ["Si", 0.1667, 0.5, 0.4804], ["Si", 0.3333, 0.8333, 0.4804], ["Si", 0.1667, 1.0, 0.4804], ["Si", 0.3333, 0.3333, 0.4804], ["Si", 0.5, 0.6667, 0.4804], ["Si", 0.5, 0.1667, 0.4804], ["Si", 0.6667, 0.5, 0.4804], ["Si", 0.8333, 0.8333, 0.4804], ["Si", 0.6667, 1.0, 0.4804], ["Si", 0.8333, 0.3333, 0.4804], ["Si", 0.0, 0.6667, 0.4804], ["Si", 0.0, 0.1667, 0.4804], ["C", 0.1667, 0.6667, 0.4669], ["C", 0.3333, 0.0, 0.4669], ["C", 0.1667, 0.1667, 0.4669], ["C", 0.3333, 0.5, 0.4669], ["C", 0.5, 0.8333, 0.4669], ["C", 0.5, 0.3333, 0.4669], ["C", 0.6667, 0.6667, 0.4669], ["C", 0.8333, 0.0, 0.4669], ["C", 0.6667, 0.1667, 0.4669], ["C", 0.8333, 0.5, 0.4669], ["C", 0.0, 0.8333, 0.4669], ["C", 0.0, 0.3333, 0.4669], ["Si", 0.1667, 0.6667, 0.4263], ["Si", 0.3333, 0.0, 0.4263], ["Si", 0.1667, 0.1667, 0.4263], ["Si", 0.3333, 0.5, 0.4263], ["Si", 0.5, 0.8333, 0.4263], ["Si", 0.5, 0.3333, 0.4263], ["Si", 0.6667, 0.6667, 0.4263], ["Si", 0.8333, 0.0, 0.4263], ["Si", 0.6667, 0.1667, 0.4263], ["Si", 0.8333, 0.5, 0.4263], ["Si", 0.0, 0.8333, 0.4263], ["Si", 0.0, 0.3333, 0.4263], ["C", 1.0, 0.5, 0.4129], ["C", 0.1667, 0.8333, 0.4129], ["C", 0.0, 0.0, 0.4129], ["C", 0.1667, 0.3333, 0.4129], ["C", 0.3333, 0.6667, 0.4129], ["C", 0.3333, 0.1667, 0.4129], ["C", 0.5, 0.5, 0.4129], ["C", 0.6667, 0.8333, 0.4129], ["C", 0.5, 1.0, 0.4129], ["C", 0.6667, 0.3333, 0.4129], ["C", 0.8333, 0.6667, 0.4129], ["C", 0.8333, 0.1667, 0.4129], ["Si", 1.0, 0.5, 0.3723], ["Si", 0.1667, 0.8333, 0.3723], ["Si", 0.0, 0.0, 0.3723], ["Si", 0.1667, 0.3333, 0.3723], ["Si", 0.3333, 0.6667, 0.3723], ["Si", 0.3333, 0.1667, 0.3723], ["Si", 0.5, 0.5, 0.3723], ["Si", 0.6667, 0.8333, 0.3723], ["Si", 0.5, 1.0, 0.3723], ["Si", 0.6667, 0.3333, 0.3723], ["Si", 0.8333, 0.6667, 0.3723], ["Si", 0.8333, 0.1667, 0.3723], ["C", 0.1667, 0.6667, 0.3587], ["C", 0.3333, 0.0, 0.3587], ["C", 0.1667, 0.1667, 0.3587], ["C", 0.3333, 0.5, 0.3587], ["C", 0.5, 0.8333, 0.3587], ["C", 0.5, 0.3333, 0.3587], ["C", 0.6667, 0.6667, 0.3587], ["C", 0.8333, 0.0, 0.3587], ["C", 0.6667, 0.1667, 0.3587], ["C", 0.8333, 0.5, 0.3587], ["C", 0.0, 0.8333, 0.3587], ["C", 0.0, 0.3333, 0.3587], ["H", 0.1667, 0.6667, 0.3357], ["H", 0.3333, 0.0, 0.3357], ["H", 0.1667, 0.1667, 0.3357], ["H", 0.3333, 0.5, 0.3357], ["H", 0.5, 0.8333, 0.3357], ["H", 0.5, 0.3333, 0.3357], ["H", 0.6667, 0.6667, 0.3357], ["H", 0.8333, 0.0, 0.3357], ["H", 0.6667, 0.1667, 0.3357], ["H", 0.8333, 0.5, 0.3357], ["H", 0.0, 0.8333, 0.3357], ["H", 0.0, 0.3333, 0.3357], ["Si", 0.0054, 0.4984, 0.9988], ["Si", 0.1675, 0.8347, 0.0014], ["Si", 0.0078, 0.0058, 0.9993], ["Si", 0.1686, 0.3325, 0.0004], ["Si", 0.332, 0.6638, 0.9991], ["Si", 0.3359, 0.1719, 0.9996], ["Si", 0.5105, 0.5098, 0.9985], ["Si", 0.6678, 0.838, 0.001], ["Si", 0.4943, 0.9952, 0.9989], ["Si", 0.6725, 0.3368, 0.9997], ["Si", 0.8401, 0.6756, 0.0004], ["Si", 0.8285, 0.1625, 0.9983], ["C", 0.1678, 0.6661, 0.0136], ["C", 0.3348, 0.0034, 0.0132], ["C", 0.17, 0.1696, 0.0144], ["C", 0.3379, 0.5015, 0.0125], ["C", 0.4978, 0.8319, 0.0137], ["C", 0.5054, 0.339, 0.0119], ["C", 0.6715, 0.6721, 0.0142], ["C", 0.8374, 0.0032, 0.0127], ["C", 0.6635, 0.1644, 0.0128], ["C", 0.8395, 0.5046, 0.0125], ["C", 0.0043, 0.8385, 0.0144], ["C", 0.9984, 0.3299, 0.0131], ["Si", 0.1665, 0.666, 0.054], ["Si", 0.334, 0.0009, 0.0539], ["Si", 0.1668, 0.167, 0.0543], ["Si", 0.3346, 0.5007, 0.0536], ["Si", 0.4991, 0.8327, 0.054], ["Si", 0.5011, 0.3346, 0.0534], ["Si", 0.6673, 0.6675, 0.0543], ["Si", 0.8345, 0.0012, 0.0536], ["Si", 0.6658, 0.1658, 0.0536], ["Si", 0.835, 0.501, 0.0535], ["Si", 0.0006, 0.8343, 0.0544], ["Si", 0.9991, 0.3321, 0.0537], ["C", 0.1667, 0.5, 0.0675], ["C", 0.3333, 0.8333, 0.0675], ["C", 0.1667, 1.0, 0.0675], ["C", 0.3333, 0.3333, 0.0675], ["C", 0.5, 0.6667, 0.0675], ["C", 0.5, 0.1667, 0.0675], ["C", 0.6667, 0.5, 0.0675], ["C", 0.8333, 0.8333, 0.0675], ["C", 0.6667, 1.0, 0.0675], ["C", 0.8333, 0.3333, 0.0675], ["C", 0.0, 0.6667, 0.0675], ["C", 0.0, 0.1667, 0.0675], ["Si", 0.1667, 0.5, 0.1082], ["Si", 0.3333, 0.8333, 0.1082], ["Si", 0.1667, 1.0, 0.1082], ["Si", 0.3333, 0.3333, 0.1082], ["Si", 0.5, 0.6667, 0.1082], ["Si", 0.5, 0.1667, 0.1082], ["Si", 0.6667, 0.5, 0.1082], ["Si", 0.8333, 0.8333, 0.1082], ["Si", 0.6667, 1.0, 0.1082], ["Si", 0.8333, 0.3333, 0.1082], ["Si", 0.0, 0.6667, 0.1082], ["Si", 0.0, 0.1667, 0.1082], ["C", 0.1667, 0.6667, 0.1217], ["C", 0.3333, 0.0, 0.1217], ["C", 0.1667, 0.1667, 0.1217], ["C", 0.3333, 0.5, 0.1217], ["C", 0.5, 0.8333, 0.1217], ["C", 0.5, 0.3333, 0.1217], ["C", 0.6667, 0.6667, 0.1217], ["C", 0.8333, 0.0, 0.1217], ["C", 0.6667, 0.1667, 0.1217], ["C", 0.8333, 0.5, 0.1217], ["C", 0.0, 0.8333, 0.1217], ["C", 0.0, 0.3333, 0.1217], ["Si", 0.1667, 0.6667, 0.1622], ["Si", 0.3333, 0.0, 0.1622], ["Si", 0.1667, 0.1667, 0.1622], ["Si", 0.3333, 0.5, 0.1622], ["Si", 0.5, 0.8333, 0.1622], ["Si", 0.5, 0.3333, 0.1622], ["Si", 0.6667, 0.6667, 0.1622], ["Si", 0.8333, 0.0, 0.1622], ["Si", 0.6667, 0.1667, 0.1622], ["Si", 0.8333, 0.5, 0.1622], ["Si", 0.0, 0.8333, 0.1622], ["Si", 0.0, 0.3333, 0.1622], ["C", 1.0, 0.5, 0.1756], ["C", 0.1667, 0.8333, 0.1756], ["C", 0.0, 0.0, 0.1756], ["C", 0.1667, 0.3333, 0.1756], ["C", 0.3333, 0.6667, 0.1756], ["C", 0.3333, 0.1667, 0.1756], ["C", 0.5, 0.5, 0.1756], ["C", 0.6667, 0.8333, 0.1756], ["C", 0.5, 1.0, 0.1756], ["C", 0.6667, 0.3333, 0.1756], ["C", 0.8333, 0.6667, 0.1756], ["C", 0.8333, 0.1667, 0.1756], ["Si", 1.0, 0.5, 0.2163], ["Si", 0.1667, 0.8333, 0.2163], ["Si", 0.0, 0.0, 0.2163], ["Si", 0.1667, 0.3333, 0.2163], ["Si", 0.3333, 0.6667, 0.2163], ["Si", 0.3333, 0.1667, 0.2163], ["Si", 0.5, 0.5, 0.2163], ["Si", 0.6667, 0.8333, 0.2163], ["Si", 0.5, 1.0, 0.2163], ["Si", 0.6667, 0.3333, 0.2163], ["Si", 0.8333, 0.6667, 0.2163], ["Si", 0.8333, 0.1667, 0.2163], ["C", 0.1667, 0.6667, 0.2298], ["C", 0.3333, 0.0, 0.2298], ["C", 0.1667, 0.1667, 0.2298], ["C", 0.3333, 0.5, 0.2298], ["C", 0.5, 0.8333, 0.2298], ["C", 0.5, 0.3333, 0.2298], ["C", 0.6667, 0.6667, 0.2298], ["C", 0.8333, 0.0, 0.2298], ["C", 0.6667, 0.1667, 0.2298], ["C", 0.8333, 0.5, 0.2298], ["C", 0.0, 0.8333, 0.2298], ["C", 0.0, 0.3333, 0.2298], ["H", 0.1667, 0.6667, 0.2528], ["H", 0.3333, 0.0, 0.2528], ["H", 0.1667, 0.1667, 0.2528], ["H", 0.3333, 0.5, 0.2528], ["H", 0.5, 0.8333, 0.2528], ["H", 0.5, 0.3333, 0.2528], ["H", 0.6667, 0.6667, 0.2528], ["H", 0.8333, 0.0, 0.2528], ["H", 0.6667, 0.1667, 0.2528], ["H", 0.8333, 0.5, 0.2528], ["H", 0.0, 0.8333, 0.2528], ["H", 0.0, 0.3333, 0.2528], ["Si", 0.2482, 0.7022, 0.6924], ["Si", 0.8149, 0.2645, 0.7363], ["Si", 0.1245, 0.7891, 0.8939], ["N", 0.3985, 0.7548, 0.8702], ["N", 0.5304, 0.1893, 0.6655], ["N", 0.8619, 0.5097, 0.6709], ["N", 0.6486, 0.6654, 0.7866], ["O", 0.475, 0.7112, 0.8201], ["N", 0.8767, 0.667, 0.7465], ["O", 0.7558, 0.3391, 0.8688], ["N", 0.7917, 0.1513, 0.9601], ["N", 0.5184, 0.4844, 0.6283], ["N", 0.628, 0.202, 0.7492], ["Si", 0.5009, 0.3034, 0.6388], ["Si", 0.3788, 0.0539, 0.6819], ["Si", 0.5717, 0.9004, 0.8802], ["Si", 0.6922, 0.0682, 0.8203], ["N", 0.4852, 0.7919, 0.7645], ["N", 0.0954, 0.6799, 0.7098], ["O", 0.3368, 0.1301, 0.8377], ["Si", 0.3509, 0.7386, 0.8344], ["N", 0.6272, 0.7121, 0.6753], ["Si", 0.3515, 0.6323, 0.7476], ["Si", 0.2469, 0.9569, 0.8293], ["Si", 0.305, 0.8121, 0.9499], ["O", 0.5515, 0.5493, 0.9637], ["O", 0.9662, 0.0515, 0.8276], ["N", 0.9026, 0.7792, 0.6904], ["Si", 0.1213, 0.5515, 0.7929], ["N", 0.1435, 0.1618, 0.7767], ["N", 0.0126, 0.8259, 0.9134], ["N", 0.1291, 0.2103, 0.7184], ["N", 0.579, 0.4144, 0.8365], ["N", 0.6475, 0.3075, 0.6219], ["Si", 0.1618, 0.1039, 0.7414], ["Si", 0.6426, 0.9796, 0.9473], ["Si", 0.3316, 0.8497, 0.6355], ["O", 0.0333, 0.2487, 0.6682], ["N", 0.7039, 0.0006, 0.8532], ["N", 0.2025, 0.4693, 0.9087], ["O", 0.289, 0.3347, 0.8615], ["Si", 0.5755, 0.4897, 0.8018], ["N", 0.0061, 0.4625, 0.9615], ["N", 0.0406, 0.0138, 0.9622], ["N", 0.6992, 0.4508, 0.7859], ["N", 0.7986, 0.1436, 0.6295], ["Si", 0.7871, 0.7501, 0.7598], ["O", 0.128, 0.4015, 0.7928], ["N", 0.4186, 0.437, 0.6943], ["O", 0.8064, 0.5926, 0.8885], ["O", 0.1769, 0.3875, 0.6235], ["Si", 0.006, 0.7716, 0.7191], ["Si", 0.3141, 0.339, 0.7212], ["N", 0.1846, 0.8723, 0.6256], ["N", 0.2298, 0.6646, 0.7669], ["N", 0.3854, 0.3856, 0.8045], ["N", 0.3607, 0.8867, 0.8154], ["O", 0.7063, 0.7237, 0.917], ["O", 0.8811, 0.544, 0.8367], ["N", 0.8478, 0.0179, 0.6836], ["N", 0.1736, 0.6056, 0.829], ["N", 0.4945, 0.9923, 0.6238], ["Si", 0.9207, 0.1038, 0.6504], ["N", 0.8111, 0.6863, 0.6308], ["O", 0.327, 0.1852, 0.9648], ["N", 0.2547, 0.7784, 0.9141], ["O", 0.3631, 0.9866, 0.7649], ["O", 0.8591, 0.8785, 0.8734], ["Si", 0.2425, 0.3497, 0.7814], ["Si", 0.1745, 0.2873, 0.8898], ["Si", 0.8758, 0.6619, 0.6625], ["Si", 0.8733, 0.5441, 0.7698], ["N", 0.0514, 0.596, 0.8823], ["N", 0.3001, 0.6506, 0.9614], ["Si", 0.4465, 0.1165, 0.7408], ["Si", 0.1863, 0.1821, 0.9481], ["Si", 0.8587, 0.4717, 0.8906], ["N", 0.1638, 0.8316, 0.9642], ["N", 0.199, 0.1899, 0.9132], ["N", 0.2214, 0.0365, 0.6753], ["N", 0.7008, 0.2308, 0.8151], ["O", 0.7023, 0.347, 0.9649], ["N", 0.896, 0.9179, 0.7748], ["N", 0.6979, 0.973, 0.7924], ["N", 0.0171, 0.0342, 0.6293], ["N", 0.3102, 0.6839, 0.6246], ["O", 0.007, 0.6156, 0.7925], ["Si", 0.5801, 0.7808, 0.7923], ["N", 0.4759, 0.9575, 0.9615], ["N", 0.8496, 0.7145, 0.9637], ["Si", 0.0208, 0.8494, 0.9507], ["Si", 0.1819, 0.0345, 0.6409], ["N", 0.3778, 0.6788, 0.711], ["Si", 0.781, 0.8454, 0.6958], ["Si", 0.3593, 0.8436, 0.7773], ["O", 0.4262, 0.0205, 0.7125], ["Si", 0.6339, 0.1557, 0.6386], ["N", 0.3222, 0.4565, 0.7507], ["Si", 0.6885, 0.7041, 0.9517], ["Si", 0.8935, 0.0344, 0.8594], ["Si", 0.6389, 0.6618, 0.6396], ["Si", 0.3872, 0.3068, 0.8377], ["N", 0.877, 0.3869, 0.7644], ["O", 0.3408, 0.8536, 0.6715], ["N", 0.7354, 0.8283, 0.7327], ["N", 0.1753, 0.33, 0.9631], ["Si", 0.0315, 0.0185, 0.7981], ["N", 0.3513, 0.2067, 0.7369], ["O", 0.0149, 0.5072, 0.6221], ["Si", 0.1614, 0.5216, 0.637], ["N", 0.6674, 0.8445, 0.9638], ["Si", 0.7034, 0.2943, 0.78], ["Si", 0.4715, 0.6071, 0.6934], ["Si", 0.8331, 0.328, 0.9506], ["Si", 0.7237, 0.3852, 0.8377], ["Si", 0.7946, 0.9823, 0.7572], ["N", 0.8534, 0.1296, 0.7383], ["O", 0.63, 0.7911, 0.6225], ["Si", 0.0519, 0.6423, 0.8457], ["O", 0.0979, 0.9324, 0.7342], ["N", 0.1513, 0.549, 0.6722], ["Si", 0.9697, 0.1922, 0.7025], ["N", 0.1463, 0.8303, 0.8567], ["N", 0.6248, 0.9559, 0.9117], ["N", 0.9213, 0.3359, 0.7068], ["O", 0.8371, 0.3727, 0.9176], ["O", 0.0028, 0.1872, 0.8754], ["Si", 0.9866, 0.4993, 0.6897], ["Si", 0.8438, 0.7576, 0.8973], ["Si", 0.2427, 0.6341, 0.8944], ["N", 0.3315, 0.1837, 0.6241], ["O", 0.1194, 0.9339, 0.8071], ["Si", 0.1712, 0.475, 0.9475]]}, "structure_after_r2scan": {"lattice_angstrom": [[9.228, 5.328, 0.0], [-9.228, 5.328, 0.0], [0.0, 0.0, 46.562]], "sites_fractional": [["Si", 0.9989, 0.5002, 0.5874], ["Si", 0.165, 0.8384, 0.5884], ["Si", 0.999, 0.006, 0.5913], ["Si", 0.1675, 0.341, 0.5889], ["Si", 0.3314, 0.6699, 0.5874], ["Si", 0.3323, 0.1695, 0.5873], ["Si", 0.4996, 0.4935, 0.5899], ["Si", 0.6588, 0.8257, 0.5881], ["Si", 0.498, 0.9988, 0.5866], ["Si", 0.6655, 0.3306, 0.5863], ["Si", 0.8313, 0.669, 0.5919], ["Si", 0.8267, 0.1622, 0.5912], ["C", 0.164, 0.6692, 0.5741], ["C", 0.332, 0.0017, 0.5739], ["C", 0.164, 0.1702, 0.5756], ["C", 0.3365, 0.503, 0.5756], ["C", 0.4983, 0.8326, 0.574], ["C", 0.4992, 0.333, 0.5739], ["C", 0.6656, 0.6628, 0.5756], ["C", 0.8293, 0.9973, 0.5772], ["C", 0.6671, 0.1645, 0.5742], ["C", 0.8328, 0.5035, 0.5763], ["C", 0.9965, 0.8362, 0.5772], ["C", 0.9953, 0.3299, 0.5756], ["Si", 0.1662, 0.6675, 0.5342], ["Si", 0.3331, 0.0003, 0.534], ["Si", 0.1657, 0.1672, 0.5349], ["Si", 0.3345, 0.5006, 0.5348], ["Si", 0.4995, 0.8328, 0.5339], ["Si", 0.4994, 0.3335, 0.534], ["Si", 0.6666, 0.6653, 0.5349], ["Si", 0.8332, 0.9999, 0.5354], ["Si", 0.6673, 0.1659, 0.5341], ["Si", 0.8335, 0.5017, 0.5349], ["Si", 0.9988, 0.8336, 0.5354], ["Si", 0.9985, 0.3316, 0.5349], ["C", 0.1667, 0.5, 0.5211], ["C", 0.3333, 0.8333, 0.5211], ["C", 0.1667, 1.0, 0.5211], ["C", 0.3333, 0.3333, 0.5211], ["C", 0.5, 0.6667, 0.5211], ["C", 0.5, 0.1667, 0.5211], ["C", 0.6667, 0.5, 0.5211], ["C", 0.8333, 0.8333, 0.5211], ["C", 0.6667, 1.0, 0.5211], ["C", 0.8333, 0.3333, 0.5211], ["C", 0.0, 0.6667, 0.5211], ["C", 0.0, 0.1667, 0.5211], ["Si", 0.1667, 0.5, 0.4804], ["Si", 0.3333, 0.8333, 0.4804], ["Si", 0.1667, 1.0, 0.4804], ["Si", 0.3333, 0.3333, 0.4804], ["Si", 0.5, 0.6667, 0.4804], ["Si", 0.5, 0.1667, 0.4804], ["Si", 0.6667, 0.5, 0.4804], ["Si", 0.8333, 0.8333, 0.4804], ["Si", 0.6667, 1.0, 0.4804], ["Si", 0.8333, 0.3333, 0.4804], ["Si", 0.0, 0.6667, 0.4804], ["Si", 0.0, 0.1667, 0.4804], ["C", 0.1667, 0.6667, 0.4669], ["C", 0.3333, 0.0, 0.4669], ["C", 0.1667, 0.1667, 0.4669], ["C", 0.3333, 0.5, 0.4669], ["C", 0.5, 0.8333, 0.4669], ["C", 0.5, 0.3333, 0.4669], ["C", 0.6667, 0.6667, 0.4669], ["C", 0.8333, 0.0, 0.4669], ["C", 0.6667, 0.1667, 0.4669], ["C", 0.8333, 0.5, 0.4669], ["C", 0.0, 0.8333, 0.4669], ["C", 0.0, 0.3333, 0.4669], ["Si", 0.1667, 0.6667, 0.4263], ["Si", 0.3333, 0.0, 0.4263], ["Si", 0.1667, 0.1667, 0.4263], ["Si", 0.3333, 0.5, 0.4263], ["Si", 0.5, 0.8333, 0.4263], ["Si", 0.5, 0.3333, 0.4263], ["Si", 0.6667, 0.6667, 0.4263], ["Si", 0.8333, 0.0, 0.4263], ["Si", 0.6667, 0.1667, 0.4263], ["Si", 0.8333, 0.5, 0.4263], ["Si", 0.0, 0.8333, 0.4263], ["Si", 0.0, 0.3333, 0.4263], ["C", 1.0, 0.5, 0.4129], ["C", 0.1667, 0.8333, 0.4129], ["C", 0.0, 0.0, 0.4129], ["C", 0.1667, 0.3333, 0.4129], ["C", 0.3333, 0.6667, 0.4129], ["C", 0.3333, 0.1667, 0.4129], ["C", 0.5, 0.5, 0.4129], ["C", 0.6667, 0.8333, 0.4129], ["C", 0.5, 1.0, 0.4129], ["C", 0.6667, 0.3333, 0.4129], ["C", 0.8333, 0.6667, 0.4129], ["C", 0.8333, 0.1667, 0.4129], ["Si", 1.0, 0.5, 0.3723], ["Si", 0.1667, 0.8333, 0.3723], ["Si", 0.0, 0.0, 0.3723], ["Si", 0.1667, 0.3333, 0.3723], ["Si", 0.3333, 0.6667, 0.3723], ["Si", 0.3333, 0.1667, 0.3723], ["Si", 0.5, 0.5, 0.3723], ["Si", 0.6667, 0.8333, 0.3723], ["Si", 0.5, 1.0, 0.3723], ["Si", 0.6667, 0.3333, 0.3723], ["Si", 0.8333, 0.6667, 0.3723], ["Si", 0.8333, 0.1667, 0.3723], ["C", 0.1667, 0.6667, 0.3587], ["C", 0.3333, 0.0, 0.3587], ["C", 0.1667, 0.1667, 0.3587], ["C", 0.3333, 0.5, 0.3587], ["C", 0.5, 0.8333, 0.3587], ["C", 0.5, 0.3333, 0.3587], ["C", 0.6667, 0.6667, 0.3587], ["C", 0.8333, 0.0, 0.3587], ["C", 0.6667, 0.1667, 0.3587], ["C", 0.8333, 0.5, 0.3587], ["C", 0.0, 0.8333, 0.3587], ["C", 0.0, 0.3333, 0.3587], ["H", 0.1667, 0.6667, 0.3357], ["H", 0.3333, 0.0, 0.3357], ["H", 0.1667, 0.1667, 0.3357], ["H", 0.3333, 0.5, 0.3357], ["H", 0.5, 0.8333, 0.3357], ["H", 0.5, 0.3333, 0.3357], ["H", 0.6667, 0.6667, 0.3357], ["H", 0.8333, 0.0, 0.3357], ["H", 0.6667, 0.1667, 0.3357], ["H", 0.8333, 0.5, 0.3357], ["H", 0.0, 0.8333, 0.3357], ["H", 0.0, 0.3333, 0.3357], ["Si", 0.0035, 0.4955, 0.999], ["Si", 0.1659, 0.8321, 0.0015], ["Si", 0.0061, 0.0026, 0.9995], ["Si", 0.1671, 0.3295, 0.0005], ["Si", 0.3308, 0.661, 0.9992], ["Si", 0.3348, 0.1695, 0.9998], ["Si", 0.5088, 0.5067, 0.9988], ["Si", 0.6664, 0.8353, 0.0011], ["Si", 0.4927, 0.9927, 0.9991], ["Si", 0.6711, 0.3343, 0.9999], ["Si", 0.8382, 0.6724, 0.0006], ["Si", 0.8267, 0.1597, 0.9986], ["C", 0.1669, 0.6641, 0.0136], ["C", 0.3332, 0.0011, 0.0132], ["C", 0.1687, 0.167, 0.0144], ["C", 0.3365, 0.4988, 0.0125], ["C", 0.497, 0.8299, 0.0137], ["C", 0.5045, 0.3365, 0.0119], ["C", 0.6699, 0.6695, 0.0143], ["C", 0.8361, 0.0005, 0.0128], ["C", 0.6623, 0.1624, 0.0129], ["C", 0.838, 0.5024, 0.0126], ["C", 0.0027, 0.8355, 0.0145], ["C", 0.9974, 0.3277, 0.0133], ["Si", 0.1662, 0.6656, 0.054], ["Si", 0.3338, 0.0006, 0.0539], ["Si", 0.1665, 0.1665, 0.0543], ["Si", 0.3344, 0.5003, 0.0536], ["Si", 0.4989, 0.8322, 0.054], ["Si", 0.5009, 0.3341, 0.0535], ["Si", 0.6671, 0.6671, 0.0543], ["Si", 0.8345, 0.0008, 0.0538], ["Si", 0.6653, 0.1653, 0.0537], ["Si", 0.8348, 0.5008, 0.0537], ["Si", 0.0004, 0.8339, 0.0545], ["Si", 0.9988, 0.3315, 0.0538], ["C", 0.1667, 0.5, 0.0675], ["C", 0.3333, 0.8333, 0.0675], ["C", 0.1667, 1.0, 0.0675], ["C", 0.3333, 0.3333, 0.0675], ["C", 0.5, 0.6667, 0.0675], ["C", 0.5, 0.1667, 0.0675], ["C", 0.6667, 0.5, 0.0675], ["C", 0.8333, 0.8333, 0.0675], ["C", 0.6667, 1.0, 0.0675], ["C", 0.8333, 0.3333, 0.0675], ["C", 0.0, 0.6667, 0.0675], ["C", 0.0, 0.1667, 0.0675], ["Si", 0.1667, 0.5, 0.1082], ["Si", 0.3333, 0.8333, 0.1082], ["Si", 0.1667, 1.0, 0.1082], ["Si", 0.3333, 0.3333, 0.1082], ["Si", 0.5, 0.6667, 0.1082], ["Si", 0.5, 0.1667, 0.1082], ["Si", 0.6667, 0.5, 0.1082], ["Si", 0.8333, 0.8333, 0.1082], ["Si", 0.6667, 1.0, 0.1082], ["Si", 0.8333, 0.3333, 0.1082], ["Si", 0.0, 0.6667, 0.1082], ["Si", 0.0, 0.1667, 0.1082], ["C", 0.1667, 0.6667, 0.1217], ["C", 0.3333, 0.0, 0.1217], ["C", 0.1667, 0.1667, 0.1217], ["C", 0.3333, 0.5, 0.1217], ["C", 0.5, 0.8333, 0.1217], ["C", 0.5, 0.3333, 0.1217], ["C", 0.6667, 0.6667, 0.1217], ["C", 0.8333, 0.0, 0.1217], ["C", 0.6667, 0.1667, 0.1217], ["C", 0.8333, 0.5, 0.1217], ["C", 0.0, 0.8333, 0.1217], ["C", 0.0, 0.3333, 0.1217], ["Si", 0.1667, 0.6667, 0.1622], ["Si", 0.3333, 0.0, 0.1622], ["Si", 0.1667, 0.1667, 0.1622], ["Si", 0.3333, 0.5, 0.1622], ["Si", 0.5, 0.8333, 0.1622], ["Si", 0.5, 0.3333, 0.1622], ["Si", 0.6667, 0.6667, 0.1622], ["Si", 0.8333, 0.0, 0.1622], ["Si", 0.6667, 0.1667, 0.1622], ["Si", 0.8333, 0.5, 0.1622], ["Si", 0.0, 0.8333, 0.1622], ["Si", 0.0, 0.3333, 0.1622], ["C", 1.0, 0.5, 0.1756], ["C", 0.1667, 0.8333, 0.1756], ["C", 0.0, 0.0, 0.1756], ["C", 0.1667, 0.3333, 0.1756], ["C", 0.3333, 0.6667, 0.1756], ["C", 0.3333, 0.1667, 0.1756], ["C", 0.5, 0.5, 0.1756], ["C", 0.6667, 0.8333, 0.1756], ["C", 0.5, 1.0, 0.1756], ["C", 0.6667, 0.3333, 0.1756], ["C", 0.8333, 0.6667, 0.1756], ["C", 0.8333, 0.1667, 0.1756], ["Si", 1.0, 0.5, 0.2163], ["Si", 0.1667, 0.8333, 0.2163], ["Si", 0.0, 0.0, 0.2163], ["Si", 0.1667, 0.3333, 0.2163], ["Si", 0.3333, 0.6667, 0.2163], ["Si", 0.3333, 0.1667, 0.2163], ["Si", 0.5, 0.5, 0.2163], ["Si", 0.6667, 0.8333, 0.2163], ["Si", 0.5, 1.0, 0.2163], ["Si", 0.6667, 0.3333, 0.2163], ["Si", 0.8333, 0.6667, 0.2163], ["Si", 0.8333, 0.1667, 0.2163], ["C", 0.1667, 0.6667, 0.2298], ["C", 0.3333, 0.0, 0.2298], ["C", 0.1667, 0.1667, 0.2298], ["C", 0.3333, 0.5, 0.2298], ["C", 0.5, 0.8333, 0.2298], ["C", 0.5, 0.3333, 0.2298], ["C", 0.6667, 0.6667, 0.2298], ["C", 0.8333, 0.0, 0.2298], ["C", 0.6667, 0.1667, 0.2298], ["C", 0.8333, 0.5, 0.2298], ["C", 0.0, 0.8333, 0.2298], ["C", 0.0, 0.3333, 0.2298], ["H", 0.1667, 0.6667, 0.2528], ["H", 0.3333, 0.0, 0.2528], ["H", 0.1667, 0.1667, 0.2528], ["H", 0.3333, 0.5, 0.2528], ["H", 0.5, 0.8333, 0.2528], ["H", 0.5, 0.3333, 0.2528], ["H", 0.6667, 0.6667, 0.2528], ["H", 0.8333, 0.0, 0.2528], ["H", 0.6667, 0.1667, 0.2528], ["H", 0.8333, 0.5, 0.2528], ["H", 0.0, 0.8333, 0.2528], ["H", 0.0, 0.3333, 0.2528], ["Si", 0.2484, 0.6958, 0.6928], ["Si", 0.8145, 0.2559, 0.7363], ["Si", 0.121, 0.7816, 0.8943], ["N", 0.3962, 0.7459, 0.8708], ["N", 0.5276, 0.1813, 0.6654], ["N", 0.8624, 0.5039, 0.6711], ["N", 0.646, 0.6558, 0.7868], ["O", 0.4734, 0.7043, 0.8205], ["N", 0.8748, 0.6585, 0.7466], ["O", 0.7569, 0.3326, 0.8685], ["N", 0.7888, 0.1468, 0.9604], ["N", 0.5207, 0.4799, 0.6283], ["N", 0.6266, 0.1925, 0.7492], ["Si", 0.5001, 0.2979, 0.6389], ["Si", 0.3765, 0.0465, 0.682], ["Si", 0.5695, 0.8946, 0.8806], ["Si", 0.6928, 0.061, 0.8204], ["N", 0.4834, 0.7829, 0.7651], ["N", 0.0952, 0.6726, 0.7102], ["O", 0.3359, 0.1223, 0.8383], ["Si", 0.3487, 0.7302, 0.835], ["N", 0.6281, 0.7048, 0.6755], ["Si", 0.3494, 0.6235, 0.748], ["Si", 0.245, 0.9491, 0.8297], ["Si", 0.3025, 0.8074, 0.95], ["O", 0.5492, 0.5453, 0.964], ["O", 0.9637, 0.0429, 0.8279], ["N", 0.9014, 0.771, 0.6909], ["Si", 0.1198, 0.5444, 0.7936], ["N", 0.1388, 0.1537, 0.7772], ["N", 0.0087, 0.8184, 0.9136], ["N", 0.129, 0.2023, 0.7187], ["N", 0.577, 0.4057, 0.8364], ["N", 0.6454, 0.3005, 0.622], ["Si", 0.1597, 0.0957, 0.7421], ["Si", 0.6401, 0.9747, 0.9476], ["Si", 0.3312, 0.8448, 0.6356], ["O", 0.0341, 0.2417, 0.6685], ["N", 0.7028, 0.9923, 0.8533], ["N", 0.1999, 0.4629, 0.909], ["O", 0.2858, 0.326, 0.8617], ["Si", 0.5726, 0.4801, 0.8019], ["N", 0.0035, 0.4577, 0.9615], ["N", 0.04, 0.01, 0.9623], ["N", 0.6976, 0.4421, 0.7861], ["N", 0.7988, 0.1389, 0.6296], ["Si", 0.7851, 0.7411, 0.7599], ["O", 0.1246, 0.3932, 0.7935], ["N", 0.4217, 0.4308, 0.6956], ["O", 0.8027, 0.5834, 0.8889], ["O", 0.1775, 0.3839, 0.6234], ["Si", 0.0054, 0.764, 0.7195], ["Si", 0.3138, 0.3316, 0.722], ["N", 0.1846, 0.8678, 0.6257], ["N", 0.2286, 0.6565, 0.7675], ["N", 0.3824, 0.3763, 0.8047], ["N", 0.3575, 0.8779, 0.8159], ["O", 0.7027, 0.7164, 0.9172], ["O", 0.8793, 0.5396, 0.8368], ["N", 0.8482, 0.0107, 0.6837], ["N", 0.1708, 0.5979, 0.8295], ["N", 0.4943, 0.9869, 0.6239], ["Si", 0.9208, 0.098, 0.6504], ["N", 0.8122, 0.6817, 0.6309], ["O", 0.3262, 0.1825, 0.9651], ["N", 0.2525, 0.7729, 0.9142], ["O", 0.3628, 0.9782, 0.7655], ["O", 0.855, 0.8675, 0.8732], ["Si", 0.2389, 0.3415, 0.782], ["Si", 0.1725, 0.2806, 0.8903], ["Si", 0.877, 0.6563, 0.6625], ["Si", 0.8716, 0.5357, 0.7698], ["N", 0.0486, 0.5892, 0.8827], ["N", 0.2972, 0.6459, 0.9614], ["Si", 0.4444, 0.1076, 0.7413], ["Si", 0.1852, 0.1781, 0.9485], ["Si", 0.8571, 0.464, 0.8908], ["N", 0.1608, 0.826, 0.9642], ["N", 0.2003, 0.186, 0.9137], ["N", 0.2191, 0.0294, 0.6755], ["N", 0.7005, 0.2237, 0.8151], ["O", 0.7018, 0.3442, 0.9651], ["N", 0.8934, 0.9089, 0.775], ["N", 0.6975, 0.9649, 0.7926], ["N", 0.0173, 0.03, 0.6292], ["N", 0.3103, 0.6803, 0.6246], ["O", 0.0043, 0.6066, 0.7926], ["Si", 0.5789, 0.7723, 0.7928], ["N", 0.4732, 0.9526, 0.9616], ["N", 0.8472, 0.7117, 0.9639], ["Si", 0.0184, 0.8452, 0.9509], ["Si", 0.1819, 0.0297, 0.6411], ["N", 0.3764, 0.67, 0.7114], ["Si", 0.7808, 0.8382, 0.6959], ["Si", 0.3581, 0.8352, 0.778], ["O", 0.4212, 0.0121, 0.7128], ["Si", 0.6335, 0.1497, 0.6387], ["N", 0.319, 0.4479, 0.7513], ["Si", 0.686, 0.6996, 0.952], ["Si", 0.891, 0.0251, 0.8598], ["Si", 0.6398, 0.657, 0.6397], ["Si", 0.3854, 0.2991, 0.8382], ["N", 0.8744, 0.3784, 0.7641], ["O", 0.3395, 0.8476, 0.6717], ["N", 0.7339, 0.82, 0.7328], ["N", 0.1726, 0.3253, 0.9632], ["Si", 0.0284, 0.0095, 0.7985], ["N", 0.3495, 0.1985, 0.7381], ["O", 0.016, 0.5034, 0.6222], ["Si", 0.1623, 0.5177, 0.6369], ["N", 0.6649, 0.84, 0.9639], ["Si", 0.7019, 0.2859, 0.78], ["Si", 0.4733, 0.6005, 0.694], ["Si", 0.8307, 0.3229, 0.9508], ["Si", 0.7239, 0.3792, 0.8376], ["Si", 0.7922, 0.9735, 0.7573], ["N", 0.8528, 0.1212, 0.7382], ["O", 0.6304, 0.7862, 0.6226], ["Si", 0.05, 0.636, 0.8462], ["O", 0.0969, 0.9246, 0.7348], ["N", 0.1523, 0.544, 0.6722], ["Si", 0.9698, 0.1841, 0.7025], ["N", 0.1443, 0.8228, 0.857], ["N", 0.6222, 0.9514, 0.912], ["N", 0.9205, 0.328, 0.7068], ["O", 0.8333, 0.3633, 0.9175], ["O", 0.0006, 0.1773, 0.8759], ["Si", 0.9871, 0.4927, 0.6898], ["Si", 0.8397, 0.7484, 0.8976], ["Si", 0.2416, 0.6279, 0.895], ["N", 0.3315, 0.179, 0.6243], ["O", 0.118, 0.927, 0.8075], ["Si", 0.168, 0.4698, 0.9477]]}, "definitions": "The barrier for holes is the channel's valence edge less the insulator's, and that for electrons is the insulator's conduction edge less the channel's. By our own rule, the glass's valence edge passes over one filled level for every 20 anions, which in oxides usually puts it 0.2 to 0.7 eV under the highest, and with nitrogen can put it further. Its conduction edge passes over up to as many empty levels that are spread over fewer than ten atoms.", "run_times": ["r²SCAN and HSE06 on the channel's crystal (8 atoms): 8 s on 16 vCPUs (Intel Xeon).", "melt, quench and vibrations of the glass with PET-MAD, 6 runs (129 atoms): 2,822 to 3,154 s each on 4 vCPUs (AMD EPYC).", "r²SCAN relaxation of the glass in the DFT code, 5 runs (129 atoms): 83 to 142 s each on 16 vCPUs (AMD EPYC, Intel Xeon).", "levels of the glass in the DFT code, once with HSE06 and twice with dielectric-dependent PBE0, 5 runs (129 atoms): 141 to 441 s each on 16 vCPUs (AMD EPYC, Intel Xeon).", "r²SCAN relaxation of the glass in the DFT code, with no result: 363 s on 16 vCPUs (Intel Xeon).", "melt and quench of the insulator on the channel with PET-MAD, 10 runs (301 atoms): 1,222 to 1,950 s each on 16 vCPUs (AMD EPYC).", "r²SCAN relaxation of the stack in the DFT code, 10 runs (397 atoms): 173 to 459 s each on 16 vCPUs (Intel Xeon)."]}